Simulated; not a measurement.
{"formula": "Ru2HfSi", "space_group": "Fm-3m", "property": "point defect", "of": {"defect": "Si vacancy"}, "method": {"name": "DD-RSH-CAM supercell at one k-point, with the atoms held where r²SCAN left them after a search in PBEsol, and corrected for its size", "program": "VASP 6.6.1, with our DFT code for the band gap and the permittivities, and pydefect 0.10.1 for the correction"}, "notes": ["The remaining notes are on the crystal's structure and ground state.", "In an intermetallic compound, boride, carbide or silicide of a transition metal, the gap in r²SCAN can be too wide as well as too narrow."], "caution": "Some of these results are doubtful; see the notes after them.", "values": {"host_band_gap_eV": 0.64, "stable_charges": null, "transition_levels": [{"charges": "0/-1", "above_valence_band_eV": null, "below_conduction_band_eV": null}, {"charges": "-1/-2", "above_valence_band_eV": null, "below_conduction_band_eV": null}, {"charges": "-2/-3", "above_valence_band_eV": null, "below_conduction_band_eV": null}, {"charges": "-3/-4", "above_valence_band_eV": null, "below_conduction_band_eV": null}]}, "structure": {"cell": {"a": 6.146}, "sites": [["Ru", "8c", 0.25, 0.25, 0.25], ["Hf", "4a", 0, 0, 0], ["Si", "4b", 0.5, 0.5, 0.5]], "relaxed_in": "r²SCAN", "starting_structure": "a calculated one from the Open Quantum Materials Database"}, "ground_state": {"method": "r²SCAN", "program": "our DFT code", "energy_above_hull_meV_per_atom": 0, "magnetic_order": "none"}, "notes_on_the_results": {"notes": ["Charges from +2 to −4 were calculated, in a supercell of 52 atoms whose images lie 9.7 Å apart. There, at one mean-value k-point, away from Γ, VASP relaxed ten defect structures with PBEsol, and then, with r²SCAN, the best at each charge that the defect held. A relaxation stops, often at its first step in the second functional, once it is predicted to gain under 4 meV more in the first or 8 meV in the second, and that gain is counted. One that runs out of steps may have up to 50 meV left. The size correction (after Kumagai and Oba) uses a static permittivity of 54. Across a direct gap of only 0.43 eV that permittivity may be too large, and so the correction too small.", "VASP then ran DD-RSH-CAM on one of the defect's structures and on the perfect cell, with the atoms held. Those are the states that were stable in r²SCAN or might become so, and the hybrid hasn't tested any other charge. The valence-band top is the perfect cell's highest level, moved by r²SCAN's step from its k-point to the true top, and the gap of 0.6 eV is DD-RSH-CAM's by our DFT code. These values leave out spin–orbit coupling, which narrows the ground state's gap by 0.04 eV. DD-RSH-CAM's share of exact exchange falls from 100% at short range to 4% at long range, which is the inverse of the crystal's electronic permittivity, and is half way between at 0.3 Å. Where a band edge is made of d levels whose shell isn't full, DD-RSH-CAM's gap can be far too wide: by 1 to 3 eV in the monoxides from MnO to NiO (Liu et al., 2020, J. Phys.: Condens. Matter 32, 015502). In our tests it is 0.7 eV too wide in TiO₂, whose shell is empty, and in LiCoO₂, whose cobalt has no moment, it is 6.5 eV where HSE06 gives 4.2.", "As the Fermi level rises through the gap, the defect's charge seems to go from 0 to −1, then −2, then −3, then −4. (0/−1) isn't settled: at a charge of 0, a further hole may well be held like the one before it, but this method can't show by how much. (−1/−2) isn't settled: at a charge of −1, a further hole may well be held like the one before it, but this method can't show by how much. (−2/−3) isn't settled: at a charge of −2, a further hole may well be held like the one before it, but this method can't show by how much. (−3/−4) isn't settled: at a charge of −3, its hole might trap itself in so polar a crystal, and no distortion that would trap it was calculated. It isn't known whether the defect can turn positive.", "Counting from the valence-band top, the study from r²SCAN's energies, in HSE06's gap of 0.8 eV, has (0/−1) not settled; (−1/−2) not settled; (−2/−3) not settled; (−3/−4) not settled. Not all of that study's levels are settled.", "At a charge of −4, its 8 nearest Ru (at first 2.66 Å away) move about 0.05 Å outwards, and its 6 nearest Hf (at first 3.07 Å away) move about 0.05 Å inwards."], "on_the_method": {"known_error": "This sort of defect wasn't checked systematically, but donors' levels deeper than 0.1 eV were 0.4 eV from measured ones on average, and anion vacancies' 0.2 eV."}}, "run_times": {"this_property": ["Our DFT code, r²SCAN DFPT permittivity and Born charges with their ground state (4 atoms, 9×9×9 k-mesh, 14×14×14 k-mesh for the density and further k-points of its own for the field's response): 36 s on 4 vCPUs (AMD EPYC).", "Our DFT code, RPA@r²SCAN dielectric matrix at one q-point with its ground state (4 atoms, 2×2×2 k-mesh, 521 empty bands, 150 eV screening cutoff): 8 s on 4 vCPUs (Intel Xeon).", "Our DFT code, DD-RSH-CAM single point (4 atoms, 6×6×6 k-mesh): 13 s on 16 vCPUs (Intel Xeon).", "Our DFT code, r²SCAN single point (4 atoms, 6×6×6 k-mesh): 5 s on 4 vCPUs (Intel Xeon).", "Our DFT code, HSE06 single point (4 atoms, 6×6×6 k-mesh): 8 s on 16 vCPUs (Intel Xeon).", "Our DFT code, r²SCAN single point with band energies (4 atoms, 7×7×7 k-mesh, bands at 4 k-points): 5 s on 4 vCPUs (Intel Xeon).", "Our DFT code, r²SCAN DFPT Γ-point phonons, permittivity and Born charges with their ground state (4 atoms, 9×9×9 k-mesh, 14×14×14 k-mesh for the density and further k-points of its own for the field's response): 35 s on 4 vCPUs (AMD EPYC).", "pydefect, finite-size charge corrections, 10 runs: 1 to 3 s each on 4 vCPUs (AMD EPYC), summing to 16 s.", "Its runs, timed or not, include those on the perfect crystal, and the semilocal search for the defect's structures."]}}